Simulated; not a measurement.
{"formula": "SrNi4B", "space_group": "P6/mmm", "property": "optical response and colour of a metal", "method": {"name": "r²SCAN", "program": "dft", "known_error": "In our tests on 21 metals, its reflectance near 633 nm missed the measured one by 4 percentage points in the median, but by 19 to 28 in copper, TiN and AuAl₂, and in an earlier test by 38 in VN."}, "notes": ["The spectrum is that of independent particles, without local fields or spin–orbit coupling. The free electrons' damping isn't calculated, but taken as 0.1 eV. The transitions between bands are smeared by 0.1 eV, and their lifetimes, which would smooth peaks and dips, are left out.", "A reflectance is a flat surface's at normal incidence, and the colour is that of its mirror reflection in daylight. They and ε are means over polarisations. The film is free-standing and has that mean ε, and the sunlight is AM1.5G. The sphere is far smaller than the wavelength, and a value for a range is a mean over photon energy.", "The lowest plasmon is taken as the first energy at which ε₁ rises through zero with an ε₂ under 2, or under 5 if that zero is sharp. The strongest peak of energy loss can lie far higher. Over 8 eV ε₁ often grazes zero, so the plasmon can be many eV wide, and another zero could have counted. Its energy hasn't been tested against measurement."], "values": {"unscreened_plasma_energy_of_free_electrons_eV": 2.74, "least_unscreened_plasma_energy_over_polarisations_eV": 2.58, "polarisation_of_plasmon_and_onset": "along c", "lowest_plasmon_eV": 20.04, "interband_onset_eV": null, "reflectance_percent": {"450 nm": 51, "550 nm": 54, "633 nm": 55, "650 nm": 56}, "permittivity_at_633_nm": {"ε1": -2.9, "ε2": 19}, "interband_ε2": {"0.5 eV": 67, "0.75 eV": 43, "1 eV": 41, "1.25 eV": 28, "1.5 eV": 24, "2 eV": 19, "3 eV": 11, "5 eV": 6.1}, "plasmonic_quality_−ε1/ε2_at_633_nm": 0.15, "colour_CIELAB": {"L*": 79, "a*": 0, "b*": 3, "C*": 3}, "sunlight_absorbed_by_an_opaque_piece_percent": 42, "daylight_through_a_10_nm_film_percent": 26, "width_of_hyperbolic_range_eV": 0.0, "absorption_of_a_small_sphere_in_water_um2_per_um3": {"400 to 700 nm": 18, "700 to 1350 nm": 5.3}, "mean_interband_ε2_from_800_to_2500_nm": 38}, "structure": {"cell": {"a": 5.135, "c": 6.776}, "sites": [["Sr", "1a", 0, 0, 0], ["Sr", "1b", 0, 0, 0.5], ["Ni", "2c", "1/3", "2/3", 0], ["Ni", "6i", 0.5, 0, 0.2969], ["B", "2d", "1/3", "2/3", 0.5]], "relaxed_in": "r²SCAN", "starting_structure": "a calculated one from the Alexandria database"}, "ground_state": {"method": "r²SCAN", "program": "dft", "energy_above_hull_meV_per_atom": 33, "magnetic_order": "none"}, "notes_on_the_results": {"notes": ["The free electrons' plasma energy is 2.74 eV (2.6 across c and 3.0 along c). The plasmon is given for light polarised along c, where the crystal conducts best. That polarisation's ε₁ first rises through zero at 7.97 eV, but with an ε₂ of 2.5 that is too damped to count as a plasmon. With such a loss a zero counts only if its width is under a fifth of its energy, and this one's width is 3.31 eV. The lowest zero that is sharp, or has little loss, is the plasmon at 20.04 eV.", "For light polarised along c, the ε₂ of the transitions between bands is already over 1 at 0.3 eV, the lowest energy that is looked at, so no onset is given. A clear window, in which it stays under 1 just above the plasmon, is looked for only where the plasmon lies under 5 eV.", "At 633 nm, by axis, ε is −0.51 + 17i across c and −7.6 + 24i along c. Depending on the polarisation, it reflects 52% across c and 63% along c, a contrast of 11 points.", "The absorption of a small sphere of it in water has no strong, clear peak between 0.5 and 5 eV, but rises to 76 μm² per μm³ by 5 eV. The sphere's plasmon needs ε₁ near −3.5 and a small ε₂.", "From 0.34 eV to 0.98 eV, ε₁ is negative for one polarisation and positive for another, and that is the widest of several such stretches. But to count as hyperbolic it has to be larger in size than ε₂ in both, and no such range is 0.05 eV wide. Within that stretch it comes nearest at 0.84 eV, where ε is 7.9 + 41i across c and −11 + 49i along c."]}, "run_times": {"this_property": ["r²SCAN single point with independent-particle optics (12 atoms, 567 k-points, 187 bands, k·p interpolation between the k-points): 3.3 min on 4 vCPUs (AMD EPYC)."]}}